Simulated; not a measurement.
{"material": "amorphous SiO₂/largely crystalline HfO₂ with an oxide layer of 75% V and 25% Sn", "family": "dipole layers between amorphous silica and largely crystalline hafnia", "design": {"dopant": "Sn", "codopant": "V", "share": 75}, "added_cations_1e14_per_cm2": {"Sn": 1.81, "V": 5.44}, "method": "Learned potentials made this structure. NEP89 quenched the two films, and PET-MAD relaxed them, and then, with every mass set to 25 u, melted the middle of the stack at 5000 K, held it at 3200 K for 4.5 ps, cooled it to 1400 K in 9 ps and then to 100 K, and relaxed it. r²SCAN at 500 eV (PAW, Γ point, dipole correction) then relaxed it for up to 12 steps, towards 0.12 eV/Å. Atoms tagged 0 stayed where the potentials put them, and those tagged 2 moved as one body. The undoped stacks' and crystalline oxides' values were calculated beforehand in the DFT code, with the same PAW files. A threshold shift is the vacuum step of a blank, which is the same stack with a layer of HfO₂, less this stack's.", "check_against_measurements": "This method missed its check: for six elements, differences between mean shifts were 0.32 V off, where 0.25 was allowed and predicting no change gives 0.44. That supports a large change's direction, and not its size. The other quantities are unchecked. No measured shift was compared for Sn. No measured shift was compared for V.", "limits": "There is no silicon channel, gate metal or fixed charge, and the layer was put at the interface by hand. The potentials have no explicit long-range electrostatics. PET-MAD's energies favour large dipoles more than r²SCAN's do, so it probably exaggerates differences between layers. The slab's free faces can set its gap. The melt's height is fixed by an assumed volume for each oxide, which the added thickness mostly repeats.", "note": "This is one small glass. Its step scatters from glass to glass by 0.6 to 1.2 V, depending on the layer, so only the mean of many is a prediction. A state's shares are as the DFT code divides it among the atoms, and another division would give other shares.", "zero_of_the_shifts": "The blank only adds HfO₂ to HfO₂, which should shift nothing, yet its vacuum step lies 0.26 ± 0.05 V from that of the stack with no layer, for an unknown cause. So the zero of these shifts is unsure by about that much, and those from the blank were mostly more negative than the measured ones. This layer's mean shift is negative from the blank and positive from the stack with no layer, so the calculation doesn't show which way it moves a threshold.", "threshold_shift_of_all_cells_V": {"mean": -0.144, "standard_error": 0.078, "cells": 119, "mean_from_the_stack_with_no_layer": 0.134}, "r2SCAN": {"vacuum_step_hafnia_less_silica_eV": -0.258, "slab_gap_eV": 1.996, "highest_filled_state_shares": {"Si": 0.0, "O": 0.95, "Hf": 0.05, "V": 0.0, "Sn": 0.0}, "lowest_empty_state_shares": {"Si": 0.0, "O": 0.25, "Hf": 0.05, "V": 0.7, "Sn": 0.0}, "threshold_shift_V": -1.343, "largest_force_left_eV_per_angstrom": 0.08, "dopants": {"Sn": {"effective_coordination_number": 4.81, "oxygen_bond_angstrom": 2.002, "share_of_its_oxygens_on_Si": 0.1, "share_of_its_oxygens_on_Hf": 0.6}, "V": {"effective_coordination_number": 3.98, "oxygen_bond_angstrom": 1.718, "share_of_its_oxygens_on_Si": 0.12, "share_of_its_oxygens_on_Hf": 0.76}}, "Si_O_Si_bridges": 44, "oxygens_on_one_Si": 7, "O_O_bonds": 0}, "structure_from_the_learned_potentials": {"cell_angstrom": [10.5, 10.5, 30.0], "elements": "Si Si Si Si O Si O O O O O O O O Si O Si O O O O Si Si O Si O Si Si O Si O Si O O Si O O Si Si O Si O O O Si O Si O O O O O O O O Si O O O Si O O O O O O Si O O O Si O O O O Hf Hf Hf O O Hf O Hf O Hf O O Hf O O Hf Hf O O Hf Hf O O Hf Hf O O O O Hf O O Hf O Hf O O Hf O O O O O O O Hf O O O O Hf Hf O O O O O Hf Hf O O O O O O O O Hf Hf O O V V O O O O O O V O V O O V O O Sn O V O Sn O O O O", "tags": "101101010100101010011001100100000010100100011100110111110010110101011110122222222111122111122121111111221112212121212212111211212211122212122222111111111111111111111111111", "positions_angstrom": [[5.546, 1.224, 11.133], [0.029, 0.477, 6.344], [4.088, 2.965, 13.352], [1.322, 1.157, 9.998], [0.359, 4.674, 5.705], [9.488, 2.666, 11.032], [9.82, 3.483, 7.727], [9.224, 1.237, 11.723], [0.684, 6.24, 7.915], [6.854, 0.435, 11.702], [0.181, 1.954, 5.693], [3.672, 9.9, 7.996], [10.214, 7.703, 10.075], [10.15, 7.222, 5.716], [4.72, 3.78, 9.625], [7.643, 7.976, 5.794], [10.017, 6.687, 8.955], [6.54, 6.491, 7.592], [8.519, 3.264, 5.424], [4.878, 0.103, 10.175], [3.632, 7.633, 12.903], [5.299, 6.483, 8.604], [2.772, 0.63, 7.395], [4.79, 6.821, 15.534], [8.359, 10.407, 11.378], [7.267, 3.893, 7.647], [9.726, 9.904, 8.865], [2.758, 4.837, 11.538], [4.418, 3.445, 8.096], [9.18, 8.419, 6.221], [9.658, 9.838, 5.545], [4.358, 3.107, 6.525], [4.987, 6.878, 5.513], [2.139, 1.494, 8.623], [10.325, 4.982, 12.775], [1.559, 10.446, 6.553], [4.754, 1.793, 12.437], [0.732, 6.16, 6.285], [6.57, 6.749, 6.004], [5.186, 8.01, 9.216], [3.713, 6.039, 6.176], [9.44, 8.628, 7.84], [3.912, 6.239, 7.78], [5.659, 2.604, 10.248], [4.216, 9.314, 9.446], [1.18, 8.305, 12.219], [8.556, 4.02, 8.601], [9.779, 0.637, 7.789], [5.0, 3.275, 14.642], [9.782, 6.468, 12.432], [2.232, 6.563, 5.783], [0.411, 2.471, 10.276], [5.443, 5.264, 9.677], [8.976, 9.128, 12.155], [8.405, 3.1, 9.897], [10.119, 8.05, 12.661], [7.074, 5.351, 5.354], [8.817, 5.601, 8.924], [9.386, 3.852, 12.103], [9.993, 3.36, 6.116], [1.286, 4.638, 12.15], [2.142, 0.89, 11.387], [3.708, 4.437, 5.828], [0.55, 10.236, 9.739], [3.584, 1.677, 6.436], [3.842, 4.422, 12.687], [7.146, 3.866, 6.022], [3.242, 3.869, 10.319], [3.049, 8.835, 10.458], [8.412, 10.074, 9.782], [2.613, 7.815, 11.635], [5.812, 2.971, 5.792], [0.763, 0.228, 21.066], [0.726, 6.704, 24.594], [7.729, 6.704, 24.587], [4.229, 0.085, 23.116], [5.978, 2.75, 24.217], [7.728, 0.087, 23.118], [5.978, 4.22, 22.824], [9.48, 6.748, 22.631], [9.477, 2.749, 24.223], [4.127, 0.435, 21.041], [0.161, 9.638, 15.577], [7.916, 5.861, 20.948], [2.388, 1.19, 20.441], [5.98, 6.748, 22.631], [9.479, 4.22, 22.832], [10.437, 4.299, 16.217], [1.737, 3.333, 16.529], [4.452, 8.147, 20.862], [8.508, 1.969, 17.426], [7.729, 5.335, 23.113], [7.724, 3.897, 24.644], [0.743, 5.303, 20.984], [0.729, 5.337, 23.119], [3.392, 10.253, 17.534], [8.516, 2.815, 19.477], [9.509, 9.482, 19.702], [8.336, 4.757, 19.178], [2.495, 8.159, 20.567], [8.654, 4.233, 17.208], [1.975, 7.079, 18.872], [2.475, 1.5, 22.634], [2.477, 9.473, 22.833], [9.482, 1.009, 20.349], [2.117, 8.703, 16.019], [10.13, 8.299, 14.278], [0.726, 0.087, 23.119], [5.98, 1.497, 22.633], [5.897, 6.913, 20.391], [2.474, 6.751, 22.636], [8.97, 10.432, 16.448], [4.228, 5.336, 23.115], [0.693, 0.324, 13.859], [4.23, 6.702, 24.589], [5.69, 2.462, 19.748], [9.477, 9.472, 22.828], [4.229, 3.895, 24.642], [0.631, 7.992, 21.102], [5.979, 9.469, 22.827], [5.948, 0.627, 20.113], [7.724, 0.318, 21.088], [4.938, 7.25, 18.338], [0.728, 1.454, 24.594], [6.422, 5.19, 18.997], [8.36, 9.227, 18.064], [2.478, 2.749, 24.219], [1.584, 0.539, 16.329], [7.727, 9.146, 24.644], [0.725, 9.147, 24.645], [10.332, 8.533, 17.368], [2.734, 6.34, 10.955], [9.256, 7.685, 20.762], [2.477, 7.999, 24.221], [4.229, 9.144, 24.643], [0.728, 3.897, 24.647], [6.699, 2.308, 16.599], [7.728, 1.454, 24.593], [4.179, 1.329, 16.376], [4.227, 1.453, 24.588], [2.478, 4.222, 22.83], [9.478, 1.5, 22.637], [5.979, 7.998, 24.217], [9.477, 7.998, 24.217], [0.543, 2.601, 20.685], [10.358, 1.355, 18.432], [1.172, 1.898, 17.256], [2.15, 0.744, 13.163], [7.378, 8.175, 19.741], [4.47, 3.862, 17.423], [7.178, 7.935, 16.92], [2.883, 3.399, 20.039], [10.302, 4.768, 14.359], [10.05, 2.306, 16.155], [5.08, 2.711, 16.303], [4.696, 9.224, 16.2], [5.486, 7.716, 16.839], [3.283, 10.152, 13.715], [2.461, 9.745, 19.33], [1.201, 4.008, 20.038], [0.741, 6.153, 16.637], [0.428, 4.24, 18.553], [3.55, 8.311, 14.722], [2.623, 2.334, 13.754], [0.525, 7.057, 17.992], [7.639, 0.506, 18.6], [4.728, 4.085, 19.398], [9.612, 6.565, 18.992], [4.478, 5.415, 20.836], [5.034, 10.293, 18.562], [2.515, 1.558, 18.403]]}, "structure_after_r2SCAN": {"cell_angstrom": [10.5, 10.5, 30.0], "elements": "Si Si Si Si O Si O O O O O O O O Si O Si O O O O Si Si O Si O Si Si O Si O Si O O Si O O Si Si O Si O O O Si O Si O O O O O O O O Si O O O Si O O O O O O Si O O O Si O O O O Hf Hf Hf O O Hf O Hf O Hf O O Hf O O Hf Hf O O Hf Hf O O Hf Hf O O O O Hf O O Hf O Hf O O Hf O O O O O O O Hf O O O O Hf Hf O O O O O Hf Hf O O O O O O O O Hf Hf O O V V O O O O O O V O V O O V O O Sn O V O Sn O O O O", "tags": "101101010100101010011001100100000010100100011100110111110010110101011110122222222111122111122121111111221112212121212212111211212211122212122222111111111111111111111111111", "positions_angstrom": [[5.553, 1.237, 11.111], [0.029, 0.477, 6.344], [4.192, 3.051, 13.356], [1.331, 1.168, 10.007], [0.359, 4.674, 5.705], [9.504, 2.68, 11.061], [9.82, 3.483, 7.727], [9.218, 1.238, 11.718], [0.684, 6.24, 7.915], [6.85, 0.438, 11.678], [0.181, 1.954, 5.693], [3.672, 9.9, 7.996], [10.232, 7.698, 10.072], [10.15, 7.222, 5.716], [4.737, 3.784, 9.616], [7.643, 7.976, 5.794], [10.023, 6.678, 8.961], [6.54, 6.491, 7.592], [8.519, 3.264, 5.424], [4.852, 0.103, 10.193], [3.695, 7.706, 12.831], [5.299, 6.483, 8.604], [2.772, 0.63, 7.395], [5.052, 7.035, 15.452], [8.353, 10.411, 11.354], [7.267, 3.893, 7.647], [9.726, 9.904, 8.865], [2.791, 4.868, 11.524], [4.418, 3.445, 8.096], [9.18, 8.419, 6.221], [9.658, 9.838, 5.545], [4.358, 3.107, 6.525], [4.987, 6.878, 5.513], [2.139, 1.494, 8.623], [10.39, 4.988, 12.805], [1.559, 10.446, 6.553], [4.796, 1.86, 12.416], [0.732, 6.16, 6.285], [6.57, 6.749, 6.004], [5.173, 8.009, 9.225], [3.713, 6.039, 6.176], [9.44, 8.628, 7.84], [3.912, 6.239, 7.78], [5.68, 2.599, 10.206], [4.2, 9.314, 9.45], [1.176, 8.293, 12.246], [8.556, 4.02, 8.601], [9.779, 0.637, 7.789], [5.167, 3.367, 14.598], [9.802, 6.466, 12.494], [2.232, 6.563, 5.783], [0.418, 2.478, 10.29], [5.462, 5.263, 9.671], [8.959, 9.104, 12.072], [8.425, 3.136, 9.926], [10.099, 8.067, 12.675], [7.074, 5.351, 5.354], [8.817, 5.601, 8.924], [9.435, 3.84, 12.167], [9.993, 3.36, 6.116], [1.314, 4.648, 12.099], [2.205, 0.94, 11.372], [3.708, 4.437, 5.828], [0.536, 10.256, 9.757], [3.584, 1.677, 6.436], [3.886, 4.491, 12.679], [7.146, 3.866, 6.022], [3.272, 3.877, 10.325], [2.999, 8.852, 10.424], [8.398, 10.101, 9.752], [2.608, 7.839, 11.626], [5.812, 2.971, 5.792], [1.151, 0.452, 21.102], [1.153, 6.94, 24.629], [8.157, 6.939, 24.622], [4.656, 0.321, 23.152], [6.406, 2.985, 24.252], [8.156, 0.323, 23.153], [6.406, 4.456, 22.86], [9.908, 6.984, 22.667], [9.905, 2.985, 24.259], [4.574, 0.71, 21.082], [0.338, 9.655, 15.506], [8.326, 6.057, 20.998], [2.789, 1.394, 20.529], [6.407, 6.983, 22.666], [9.907, 4.456, 22.868], [10.851, 4.365, 16.239], [2.117, 3.325, 16.495], [4.882, 8.359, 20.904], [8.858, 2.132, 17.421], [8.156, 5.57, 23.149], [8.152, 4.133, 24.68], [1.235, 5.526, 20.998], [1.156, 5.572, 23.155], [3.884, 10.508, 17.798], [8.925, 3.019, 19.596], [9.869, 9.684, 19.7], [8.738, 4.926, 19.247], [2.933, 8.169, 20.576], [9.104, 4.328, 17.285], [2.336, 7.305, 18.771], [2.903, 1.736, 22.67], [2.905, 9.709, 22.868], [9.891, 1.227, 20.374], [1.975, 8.47, 15.525], [9.982, 8.446, 14.251], [1.154, 0.323, 23.155], [6.408, 1.733, 22.669], [6.316, 7.117, 20.464], [2.902, 6.987, 22.671], [9.228, 10.609, 16.491], [4.656, 5.571, 23.151], [0.897, 0.381, 13.856], [4.658, 6.938, 24.625], [6.085, 2.694, 19.676], [9.905, 9.707, 22.863], [4.657, 4.13, 24.678], [1.062, 8.232, 21.102], [6.407, 9.705, 22.862], [6.392, 0.907, 20.215], [8.152, 0.524, 21.136], [5.239, 7.325, 18.342], [1.155, 1.69, 24.63], [6.836, 5.397, 19.029], [8.628, 9.448, 18.107], [2.906, 2.985, 24.255], [1.942, 0.44, 16.427], [8.154, 9.381, 24.68], [1.153, 9.383, 24.68], [10.546, 8.634, 17.36], [2.752, 6.368, 10.94], [9.695, 7.916, 20.779], [2.905, 8.235, 24.256], [4.656, 9.38, 24.679], [1.156, 4.133, 24.682], [7.072, 2.583, 16.526], [8.156, 1.69, 24.629], [4.605, 1.534, 16.547], [4.655, 1.688, 24.624], [2.906, 4.457, 22.866], [9.905, 1.736, 22.673], [6.406, 8.233, 24.252], [9.905, 8.234, 24.253], [0.965, 2.819, 20.688], [10.703, 1.54, 18.431], [1.51, 1.885, 17.211], [2.331, 0.813, 13.148], [7.765, 8.332, 19.735], [4.861, 4.123, 17.396], [7.312, 8.303, 16.883], [3.335, 3.579, 20.044], [10.521, 4.782, 14.383], [10.425, 2.37, 16.143], [5.433, 2.936, 16.29], [4.58, 9.282, 16.33], [5.673, 7.888, 16.844], [3.495, 10.232, 13.684], [2.943, 9.893, 19.507], [1.656, 4.211, 20.044], [1.014, 6.264, 16.615], [0.913, 4.466, 18.562], [3.679, 8.376, 14.659], [2.744, 2.4, 13.787], [0.846, 7.2, 17.959], [8.024, 0.761, 18.677], [5.128, 4.332, 19.376], [10.016, 6.713, 19.05], [4.834, 5.656, 20.832], [5.572, 10.416, 18.669], [2.806, 1.693, 18.471]]}, "run_times": ["melt and quench of 2 cells with the learned potential PET-MAD, 64 runs (171 atoms): 2,137 to 6,844 s each on 4 vCPUs (AMD EPYC, Intel Xeon).", "r²SCAN relaxation, 128 runs (171 atoms): 112 to 1,856 s each on 16 vCPUs (AMD EPYC, Intel Xeon).", "HSE06 single point, 4 runs (171 atoms): 634 to 1,281 s each on 16 vCPUs (AMD EPYC, Intel Xeon)."]}